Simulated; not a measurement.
{"formula": "Sc4Cu2AuZn", "space_group": "R-3m", "property": "plasma frequency and Fermi velocity", "method": {"name": "r²SCAN", "program": "The DFT code and BoltzTraP2 26.3.1", "known_error": "In our tests on 28 metals, its plasma frequencies missed the measured ones by 13% in the median and were mostly too high, most of all in the magnets Fe and FeSn, at 1.7 and 2.6 times the measured."}, "notes": ["BoltzTraP2 interpolated the bands from 1030 irreducible k-points. The sums over the Fermi surface are at 300 K, without spin–orbit coupling. The plasma frequency is Drude's, unscreened. All electrons are taken to have one mean free path λ, which isn't calculated. Correlations that make electrons heavier are left out."], "values": {"plasma_frequency_eV": 4.52, "rms_fermi_velocity_1e5_m_per_s": 4.62, "resistivity_times_mean_free_path_1e-16_ohm_m2": 11.5, "lowest_plasma_frequency_eV": 4.33, "highest_plasma_frequency_eV": 4.62, "resistivity_times_mean_free_path_along_best_axis_1e-16_ohm_m2": 11.2, "resistivity_times_mean_free_path_along_worst_axis_1e-16_ohm_m2": 12.1}, "structure": {"cell": {"a": 4.663, "c": 22.941}, "sites": [["Sc", "6c", 0, 0, 0.1252], ["Sc", "6c", 0, 0, 0.3756], ["Cu", "6c", 0, 0, 0.2453], ["Au", "3a", 0, 0, 0], ["Zn", "3b", 0, 0, 0.5]], "relaxed_in": "r²SCAN", "starting_structure": "a calculated one from the Alexandria database"}, "ground_state": {"method": "r²SCAN", "program": "dft", "energy_above_hull_meV_per_atom": 9, "magnetic_order": "none"}, "notes_on_the_results": {"notes": ["The plasma frequency is 4.62 eV in the ab plane and 4.33 along c, with a root mean square of 4.52. On their own k-mesh, these sums have 0.66 states per eV and atom at the Fermi level.", "The resistivity times λ is 11.2 × 10⁻¹⁶ Ω m² in the ab plane and 12.1 along c, with a harmonic mean of 11.5."]}, "run_times": {"this_property": ["r²SCAN single point with band energies, 2 runs (8 atoms, 338 k-points): 13 s (bands at 58 k-points) and 22 s (bands at 144 k-points) on 4 vCPUs (Intel Xeon).", "r²SCAN single point with band energies, 5 runs (8 atoms, 338 k-points): from 14 s (bands at 396 k-points) to 21 s (bands at 1,030 k-points) on 16 vCPUs (AMD EPYC), summing to 85 s.", "BoltzTraP2, band interpolation and Boltzmann transport, 4 runs (8 atoms, 7 bands): from 5 s (58 irreducible k-points) to 9 s (1,030 irreducible k-points) on 4 vCPUs (AMD EPYC), summing to 25 s.", "Together these used 27 vCPU-minutes."]}}